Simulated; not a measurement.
{"formula": "Cd(SH)Cl", "space_group": "Pmn2_1", "property": "effective masses", "method": {"name": "r²SCAN without spin–orbit coupling or phonons, as the bare bands' conductivity masses, averaged over each edge's carriers at 300 K", "program": "The DFT code and BoltzTraP2 26.3.1", "known_error": "In our tests against HSE06 with spin–orbit coupling, r²SCAN's mean masses were 8% off for the electrons of 12 semiconductors and 13% off for the holes of nine, which were mostly too light."}, "notes": ["A carrier's mass is the harmonic mean over directions.", "The distance to the next band is the least at one k-point, among the states within 0.1 eV of the edge.", "Coordinates of k are in the reciprocal axes of the conventional cell.", "The remaining notes are on the crystal's structure and ground state.", "The gap in r²SCAN is typically 20 to 30% too narrow, by our tests."], "structure": {"cell": {"a": 3.972, "b": 6.561, "c": 6.05}, "sites": [["Cd", "2a", 0, 0.2404, 0], ["H", "2a", 0, 0.7766, 0.1002], ["S", "2a", 0, 0.9134, 0.2668], ["Cl", "2a", 0, 0.5829, 0.7413]], "relaxed_in": "r²SCAN", "starting_structure": "a calculated one, made by putting other elements into a structure from the Materials Project or the Crystallography Open Database and relaxing it with the learned potential PET-OMat"}, "values": {"electron_mass_mₑ": 0.33, "electron_masses_by_direction_mₑ": {"along a": 0.29, "along b": 0.31, "along c": 0.4}, "electron_density_of_states_mass_mₑ": 0.32, "effective_density_of_conduction_states_at_300_K_per_cm3": 4.6e+18, "conduction_bottom_at": "Γ", "distance_to_the_next_conduction_band_eV": 2.36, "hole_mass_mₑ": 0.87, "hole_masses_by_direction_mₑ": {"along a": 0.36, "along c": 1.9, "along b": 5.8}, "hole_density_of_states_mass_mₑ": 1.5, "effective_density_of_valence_states_at_300_K_per_cm3": 4.6e+19, "valence_top_at": "zone-boundary point k = (0, 0.5, 0)", "distance_to_the_next_valence_band_eV": 0.4}, "ground_state": {"method": "r²SCAN", "program": "dft", "energy_above_hull_meV_per_atom": 0, "magnetic_order": "none"}, "run_times": {"this_property": ["r²SCAN single point with band energies (8 atoms, 60 k-points, bands at 69 k-points): 15 s on 4 vCPUs (AMD EPYC).", "r²SCAN single point with band energies, 5 runs (8 atoms, 60 k-points): from 6 s (bands at 221 k-points) to 21 s (bands at 320 k-points) on 16 vCPUs, summing to 50 s.", "BoltzTraP2, band interpolation and Boltzmann transport (8 atoms, 3 bands, 762 irreducible k-points): 25 s on 4 vCPUs (Intel Xeon).", "Together these used 16 vCPU-minutes."]}}